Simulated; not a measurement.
{"formula": "LaY2Al3", "space_group": "P4/mmm", "property": "optical response and colour of a metal", "method": {"name": "r²SCAN", "program": "dft", "known_error": "In our tests on 21 metals, its reflectance near 633 nm missed the measured one by 4 percentage points in the median, but by 19 to 28 in copper, TiN and AuAl₂, and in an earlier test by 38 in VN."}, "notes": ["The spectrum is that of independent particles, without local fields or spin–orbit coupling. The free electrons' damping isn't calculated, but taken as 0.1 eV. The transitions between bands are smeared by 0.1 eV, and their lifetimes, which would smooth peaks and dips, are left out.", "A reflectance is a flat surface's at normal incidence, and the colour is that of its mirror reflection in daylight. They and ε are means over polarisations. The film is free-standing and has that mean ε, and the sunlight is AM1.5G. The sphere is far smaller than the wavelength, and a value for a range is a mean over photon energy.", "r²SCAN misplaces the f levels of La, so the transitions from or to them are unreliable.", "The lowest plasmon is taken as the first energy at which ε₁ rises through zero with an ε₂ under 2, or under 5 if that zero is sharp. The strongest peak of energy loss can lie far higher. Over 8 eV ε₁ often grazes zero, so the plasmon can be many eV wide, and another zero could have counted. Its energy hasn't been tested against measurement."], "structure": {"cell": {"a": 3.663, "c": 11.081}, "sites": [["La", "1a", 0, 0, 0], ["Y", "2g", 0, 0, 0.3406], ["Al", "1d", 0.5, 0.5, 0.5], ["Al", "2h", 0.5, 0.5, 0.1858]], "relaxed_in": "r²SCAN", "starting_structure": "a calculated one from the Alexandria database"}, "values": {"unscreened_plasma_energy_of_free_electrons_eV": 3.17, "least_unscreened_plasma_energy_over_polarisations_eV": 2.4, "polarisation_of_plasmon_and_onset": "across c", "lowest_plasmon_eV": 12.91, "interband_onset_eV": null, "reflectance_percent": {"450 nm": 60, "550 nm": 63, "633 nm": 62, "650 nm": 62}, "permittivity_at_633_nm": {"ε1": -3.6, "ε2": 30}, "interband_ε2": {"0.5 eV": 9.9, "0.75 eV": 27, "1 eV": 34, "1.25 eV": 35, "1.5 eV": 41, "2 eV": 29, "3 eV": 15, "5 eV": 4.0}, "plasmonic_quality_−ε1/ε2_at_633_nm": 0.12, "colour_CIELAB": {"L*": 83, "a*": -1, "b*": 2, "C*": 2}, "sunlight_absorbed_by_an_opaque_piece_percent": 40, "daylight_through_a_10_nm_film_percent": 17, "width_of_hyperbolic_range_eV": 0.06, "absorption_of_a_small_sphere_in_water_um2_per_um3": {"400 to 700 nm": 13, "700 to 1350 nm": 3.1}, "mean_interband_ε2_from_800_to_2500_nm": 31}, "ground_state": {"method": "r²SCAN", "program": "dft", "energy_above_hull_meV_per_atom": 53, "magnetic_order": "none"}, "notes_on_the_results": {"notes": ["The free electrons' plasma energy is 3.17 eV (3.5 across c and 2.4 along c). The plasmon is given for light polarised across c, where the crystal conducts best. That polarisation's ε₁ first rises through zero at 0.55 eV, but with an ε₂ of 17 that is too damped to count as a plasmon. The lowest zero that is sharp, or has little loss, is the plasmon at 12.91 eV.", "Up to 8 eV, the mean ε₂ of the transitions between bands has local peaks of 41 at 1.5 eV and 6.7 at 6.6 eV. For light polarised across c, the ε₂ of the transitions between bands is already over 1 at 0.3 eV, the lowest energy that is looked at, so no onset is given. A clear window, in which it stays under 1 just above the plasmon, is looked for only where the plasmon lies under 5 eV.", "Between 0.5 and 5 eV, a small sphere of it in water absorbs with its most prominent peak at 4.96 eV, where its cross-section for each volume is 127 μm² per μm³ and ε is −2.8 + 3.7i for the polarisation that absorbs most. The sphere's plasmon needs ε₁ near −3.5 and a small ε₂.", "From 0.39 eV to 0.45 eV the crystal is hyperbolic: ε₁ is negative for one polarisation and positive for another, and in both larger in size than ε₂. The loss matters least at 0.41 eV, where ε is −35 + 24i across c and 22 + 16i along c. Its lower end is set by the positive ε₁, and just beyond it ε is 15 + 17i along c. Its upper end is set by the negative ε₁, and just beyond it ε is −19 + 20i across c."]}, "run_times": {"this_property": ["r²SCAN single point with independent-particle optics (6 atoms, 392 k-points, 88 bands, k·p interpolation between the k-points): 62 s on 4 vCPUs (AMD EPYC)."]}}